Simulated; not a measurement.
{"formula": "Y2NiRh2", "space_group": "Immm", "property": "electric field gradients and quadrupole couplings", "method": {"name": "r²SCAN", "program": "our DFT code", "known_error": "In our tests on 74 crystals, 83 quadrupole couplings of various elements lay typically 10% from the measured ones, and within 25% four times in five, though small ones can be far off."}, "notes": ["The gradients are for atoms at rest. Vzz is the tensor's principal value of largest size. A coupling is the size of eQVzz/h, for the isotope's tabulated quadrupole moment Q (Stone, IAEA, INDC(NDS)-0833, 2021).", "The gradient at Ni is less sure than the known error says. In our repeats of gradients over 0.3 × 10²¹ V/m² that passed our other checks, our DFT code's and VASP's sizes differed by over a quarter at 17 of 48 sites of Ni and 12 of 44 of Ir, against 4% of all others."], "caution": "Some of these results are doubtful; see the notes after them.", "values": {"sites": {"Y": {"Vzz_1e21_V_per_m2": -4.63, "asymmetry": 0.88}, "Ni": {"Vzz_1e21_V_per_m2": 1.26, "asymmetry": 0.56, "Vzz_axis": "along a", "isotope": "61Ni", "quadrupole_coupling_size_MHz": 4.93, "highest_NQR_line_MHz": 2.59}, "Rh": {"Vzz_1e21_V_per_m2": 12.0, "asymmetry": 0.82}}}, "structure": {"cell": {"a": 4.174, "b": 5.549, "c": 8.157}, "sites": [["Y", "4i", 0, 0, 0.2992], ["Ni", "2b", 0, 0.5, 0.5], ["Rh", "4g", 0, 0.2517, 0]], "relaxed_in": "r²SCAN", "starting_structure": "a calculated one from the Alexandria database"}, "ground_state": {"method": "r²SCAN", "program": "our DFT code", "energy_above_hull_meV_per_atom": 67, "magnetic_order": "none"}, "notes_on_the_results": {"notes": ["By Löwdin's projections, Ni's d orbitals hold 8.84 electrons, and dxy + dx²−y² − (dxz + dyz)/2 − dz² is +0.19, with z along the axis of Vzz. These counts move charge from anions to cations, so they compare only between sites with like neighbours, and to about 0.03 electron. A positive imbalance makes Vzz more positive, but uneven p orbitals, which aren't counted, often outweigh it.", "At Y and Rh, a coarser mesh of k-points may change the gradient by up to a quarter, or by 0.04 × 10²¹ V/m² where it is small.", "Where the asymmetry is near 1, Vzz's sign and axis say little."]}, "run_times": {"this_property": ["Our DFT code, r²SCAN single point with electric field gradients (5 atoms, 4,000 k-points): 18 s on 16 vCPUs (Intel Xeon).", "Our DFT code, r²SCAN single point with electric field gradients (5 atoms, 2,025 k-points): 34 s on 4 vCPUs (Intel Xeon).", "Our DFT code, r²SCAN single point (5 atoms, 864 k-points): 20 s on 4 vCPUs (Intel Xeon).", "Together these used 8.4 vCPU-minutes."]}}